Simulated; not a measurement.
{"formula": "C9H16B10O", "space_group": "P-1", "property": "spin–orbit splittings at the band edges", "method": {"name": "r²SCAN with spin–orbit coupling", "program": "dft", "known_error": "In our tests on 11 semiconductors with no atom heavier than tellurium, r²SCAN's split-off energies were typically 5% under the measured ones (in Carrier and Wei, arXiv:cond-mat/0403409), while its gaps are usually too narrow, and its spin splittings have had only one test against measurement (Sakano et al., arXiv:1205.3005)."}, "notes": ["The bands, and so the gap, were made self-consistent with spin–orbit coupling, with no atom moved.", "The crystal has an inversion, which with time reversal keeps every level twofold, so no band's spins are split.", "Coordinates of k are in the reciprocal axes of the conventional cell.", "The remaining notes are on the crystal's structure and ground state.", "In a crystal of molecules, the gap in r²SCAN+rVV10 was typically 35 to 45% narrower than by G₀W₀ in our tests."], "values": {"r²SCAN_gap_without_the_coupling_eV": 4.01, "r²SCAN_gap_with_the_coupling_eV": 4.01, "valence_top_at": "zone-boundary point k = (0, 0.5, 0)", "conduction_bottom_at": "zone-boundary point k = (0, 0, 0.5)", "valence_spin_splitting_meV": 0, "valence_spin_splitting_coefficient_α_eV_Å": 0, "conduction_spin_splitting_meV": 0, "conduction_spin_splitting_coefficient_α_eV_Å": 0}, "structure": {"cell": {"a": 6.562, "b": 7.608, "c": 14, "alpha": 82.89, "beta": 89.34, "gamma": 67.32}, "sites": [["C", "2i", 0.0606, 0.3111, 0.0754], ["C", "2i", 0.0507, 0.5645, 0.8599], ["C", "2i", 0.0565, 0.7734, 0.9716], ["C", "2i", 0.0877, 0.6716, 0.6396], ["C", "2i", 0.2202, 0.4597, 0.6653], ["C", "2i", 0.2731, 0.5281, 0.8413], ["C", "2i", 0.2768, 0.7389, 0.9532], ["C", "2i", 0.3539, 0.3832, 0.7743], ["C", "2i", 0.3872, 0.6157, 0.8872], ["H", "2i", 0.0253, 0.1348, 0.9748], ["H", "2i", 0.045, 0.6446, 0.4089], ["H", "2i", 0.0814, 0.289, 0.337], ["H", "2i", 0.0833, 0.7062, 0.5616], ["H", "2i", 0.1115, 0.0057, 0.7542], ["H", "2i", 0.1625, 0.7566, 0.6719], ["H", "2i", 0.2309, 0.2855, 0.0599], ["H", "2i", 0.2296, 0.9194, 0.3915], ["H", "2i", 0.255, 0.8224, 0.1802], ["H", "2i", 0.363, 0.8064, 0.9918], ["H", "2i", 0.3507, 0.1344, 0.9043], ["H", "2i", 0.3532, 0.3933, 0.5041], ["H", "2i", 0.37, 0.9819, 0.5691], ["H", "2i", 0.3825, 0.1561, 0.2358], ["H", "2i", 0.4256, 0.4937, 0.3406], ["H", "2i", 0.4408, 0.4163, 0.1278], ["B", "2i", 0.1198, 0.3407, 0.7577], ["B", "2i", 0.1245, 0.2959, 0.6363], ["B", "2i", 0.2147, 0.1015, 0.7322], ["B", "2i", 0.3607, 0.1617, 0.8194], ["B", "2i", 0.3638, 0.319, 0.5843], ["B", "2i", 0.3659, 0.0887, 0.6248], ["B", "2i", 0.3986, 0.8541, 0.3521], ["B", "2i", 0.4055, 0.8076, 0.2308], ["B", "2i", 0.4889, 0.9915, 0.2619], ["B", "2i", 0.4988, 0.6138, 0.3264], ["O", "2i", 0.0425, 0.535, 0.1878]], "relaxed_in": "r²SCAN+rVV10", "starting_structure": "a measured one from the Crystallography Open Database"}, "ground_state": {"method": "r²SCAN+rVV10", "program": "dft", "energy_above_hull_meV_per_atom": 160, "magnetic_order": "none"}, "notes_on_the_results": {"notes": ["Without the coupling, neither edge is a threefold level that lies clear of the other bands, so no split-off energy is given."]}, "run_times": {"this_property": ["r²SCAN single point, 2 runs (72 atoms): 5 s (18 k-points) and 23 s (72 k-points) on 16 vCPUs (AMD EPYC).", "r²SCAN single point with band energies, 2 runs (72 atoms, 18 k-points): 18 s (bands at 25 k-points) and 29 s (bands at 81 k-points) on 16 vCPUs (AMD EPYC).", "r²SCAN+SOC single point with band energies (72 atoms, 18 k-points, with a search for the band edges over many further k-points): 36 s on 16 vCPUs (AMD EPYC).", "Together these used 30 vCPU-minutes."]}}